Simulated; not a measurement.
{"formula": "Lu2V2O7", "space_group": "P1", "property": "electronic permittivity and Born charges", "method": {"name": "HSE06 perturbation theory, with the ions held, on the structure from r²SCAN+U (U = 1 eV on V), in its magnetic order", "program": "dft", "known_error": "In our tests of HSE06 on 15 magnetic insulators, beside four in which it gave no value or didn't finish, the electronic permittivity was typically 6% from the measured one, and no crystal's mean error was much over 10%, except in two compounds of Eu, whose values were 20 and 51% too high."}, "notes": ["The indices and the reflectance, at normal incidence, hold well below the gap and above the vibrations, and the polarisability is by Clausius and Mossotti's relation. A single permittivity is a mean over directions, and the single index and the reflectance follow from the mean electronic permittivity. The principal indices are listed lowest first, and the birefringence is their spread.", "Tensors have x along a and y in the plane of a and b, and a Born tensor is that of the atom at its site's listed position, with a row for each direction of the field. An element's sites are numbered in the structure's order.", "The structure's stability wasn't tested in HSE06.", "The remaining notes are on the crystal's structure and ground state.", "The crystal's structure is within 0.1 Å of space group P-1.", "In our tests on oxides, the gap in r²SCAN with a U missed measured ones by 0.5 eV on average, and was about as often too wide as too narrow.", "r²SCAN+U can choose the wrong magnetic order, or give one to a crystal that really has none.", "With a U, an order of the d orbitals can distort a crystal far more than it really does."], "caution": "Some of these results are doubtful; see the notes after them.", "values": {"electronic_permittivity": 4.52, "refractive_index": 2.13, "principal_refractive_indices": [1.95, 1.965, 2.43], "birefringence": 0.48, "reflectance_below_the_gap": 0.13, "electronic_polarisability_Å3_per_formula_unit": 19.7, "electronic_permittivity_tensor": [[4.48, -0.31, -0.9], [-0.31, 4.0, 0.48], [-0.9, 0.48, 5.09]], "born_charges_e": [{"site": "Lu1", "mean": 3.91, "tensor": [[4.27, 0.05, 0.02], [-0.19, 3.72, -0.15], [-0.06, -0.09, 3.74]]}, {"site": "Lu2", "mean": 4.18, "tensor": [[3.94, 0.02, -0.4], [0.18, 4.01, 0.26], [0.39, -0.03, 4.6]]}, {"site": "Lu3", "mean": 4.05, "tensor": [[3.92, 0.09, 0.03], [0.23, 4.06, 0.23], [0.09, -0.07, 4.16]]}, {"site": "Lu4", "mean": 4.11, "tensor": [[4.21, 0.32, -0.06], [-0.17, 4.01, 0.18], [-0.37, -0.04, 4.11]]}, {"site": "V1", "mean": 2.76, "tensor": [[3.02, 0.26, 0.93], [0.14, 3.22, -0.35], [0.78, -0.42, 2.04]]}, {"site": "V2", "mean": 4.29, "tensor": [[4.54, -0.43, 0.22], [-0.1, 4.69, 0.28], [-0.04, 0.64, 3.66]]}, {"site": "V3", "mean": 4.03, "tensor": [[3.67, 0.18, 0.03], [0.14, 4.29, -0.03], [0.54, -0.44, 4.13]]}, {"site": "V4", "mean": 4.8, "tensor": [[5.1, 0.6, -0.42], [0.32, 4.21, 0.44], [-0.28, 0.1, 5.08]]}, {"site": "O1", "mean": -2.57, "tensor": [[-2.51, 0.47, -0.46], [0.31, -1.25, -0.46], [-1.47, -0.06, -3.94]]}, {"site": "O2", "mean": -2.45, "tensor": [[-2.46, 0.56, 0], [0.35, -1.26, -0.28], [-1.6, 0.28, -3.63]]}, {"site": "O3", "mean": -0.37, "tensor": [[-0.41, -0.04, -0.43], [-0.01, -0.74, 0.07], [-0.46, 0.13, 0.05]]}, {"site": "O4", "mean": -1.77, "tensor": [[-1.83, 0.55, 1.08], [0.55, -1.21, -0.71], [1.13, -0.74, -2.27]]}, {"site": "O5", "mean": -2.52, "tensor": [[-2.77, 0.49, -0.66], [0.2, -1.16, -0.26], [-1.77, 0.29, -3.64]]}, {"site": "O6", "mean": -2.39, "tensor": [[-1.79, 0.3, -0.24], [0.08, -0.95, -0.49], [-2.17, 0.21, -4.44]]}, {"site": "O7", "mean": -2.38, "tensor": [[-1.85, 1.3, -0.62], [0.57, -4.06, 0.88], [-0.07, -0.35, -1.22]]}, {"site": "O8", "mean": -2.44, "tensor": [[-3.11, -2.04, 0.73], [-1.04, -2.56, -0.24], [1.42, 0.89, -1.64]]}, {"site": "O9", "mean": -2.49, "tensor": [[-3.04, -2.21, 0.3], [-1.21, -2.86, -0.38], [0.9, 0.36, -1.56]]}, {"site": "O10", "mean": -2.66, "tensor": [[-2.26, 0.74, -0.14], [0.42, -3.44, 0.62], [0.25, -0.21, -2.27]]}, {"site": "O11", "mean": -2.51, "tensor": [[-2.4, 0.96, -0.31], [0.42, -3.17, 0.57], [0.36, -0.63, -1.97]]}, {"site": "O12", "mean": -2.35, "tensor": [[-2.78, -1.84, 0.21], [-0.66, -2.61, -0.45], [1.19, 0.54, -1.66]]}, {"site": "O13", "mean": -2.65, "tensor": [[-3.23, -1.65, 0.86], [-0.95, -2.79, -0.43], [1.3, 0.35, -1.93]]}, {"site": "O14", "mean": -2.6, "tensor": [[-2.23, 1.33, -0.69], [0.41, -4.15, 0.69], [-0.04, -0.7, -1.42]]}]}, "structure": {"cell": {"a": 5.667, "b": 7.197, "c": 8.057, "alpha": 84.3, "beta": 81.08, "gamma": 70.83}, "sites": [["Lu", "1a", 0, 0, 0], ["Lu", "1a", 0.0175, 0.4924, 0.5005], ["Lu", "1a", 0.6219, 0.8105, 0.8109], ["Lu", "1a", 0.64, 0.3031, 0.3127], ["V", "1a", 0.0523, 0.4843, 0.0976], ["V", "1a", 0.0926, 0.9655, 0.5633], ["V", "1a", 0.5417, 0.3391, 0.7522], ["V", "1a", 0.5778, 0.8231, 0.2194], ["O", "1a", 0.2412, 0.9524, 0.7467], ["O", "1a", 0.2643, 0.4499, 0.2603], ["O", "1a", 0.3076, 0.4206, 0.9065], ["O", "1a", 0.3347, 0.8804, 0.4043], ["O", "1a", 0.3751, 0.8512, 0.0591], ["O", "1a", 0.3978, 0.3476, 0.5732], ["O", "1a", 0.7085, 0.0951, 0.8165], ["O", "1a", 0.709, 0.5104, 0.7255], ["O", "1a", 0.7201, 0.0097, 0.2338], ["O", "1a", 0.7596, 0.5721, 0.3053], ["O", "1a", 0.8716, 0.737, 0.0092], ["O", "1a", 0.9143, 0.2884, 0.0838], ["O", "1a", 0.9286, 0.7866, 0.5938], ["O", "1a", 0.9301, 0.2119, 0.4943]], "relaxed_in": "r²SCAN+U (U = 1 eV on V)", "starting_structure": "a calculated one from the Alexandria database"}, "ground_state": {"method": "r²SCAN+U", "program": "dft", "energy_above_hull_meV_per_atom": 58, "magnetic_order": "ferromagnetic", "kind_of_order_is_decided_in_this_method": false}, "notes_on_the_results": {"notes": ["For one entry of the Born tensor of the site O4, r²SCAN+U gives 2.63 e and HSE06 gives −2.27 e. So large a difference is rare in our runs, and either calculation's Born charges may be far off, as may any figure that rests on them.", "Where the gap without exact exchange is narrow or closed, as it is here, HSE06's electronic permittivity can be far off.", "The remaining notes are on the crystal's structure and ground state.", "The crystal's relaxation began in space group C2/m with 11 atoms in the primitive cell, and didn't keep that symmetry.", "Another structure of this formula, one from the Materials Project in space group Fd-3m, lies 23 meV per atom below the crystal.", "The magnetic order is undecided, since the lowest states are too close to rank with confidence.", "The gap depends on the order: in r²SCAN+U and on the same k-points, another state, with opposed spins and no net moment, has a gap that is 0.13 eV wider."]}, "run_times": {"this_property": ["HSE06 single point (22 atoms, 30 k-points, spin-polarised): 27 min on 16 vCPUs (AMD EPYC).", "HSE06 DFPT permittivity and Born charges with their ground state (22 atoms, 30 k-points, spin-polarised): 1.8 h on 32 vCPUs (AMD EPYC).", "Together these used 66 vCPU-hours."]}}